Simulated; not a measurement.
{"formula": "RbPaWO6", "space_group": "Imma", "property": "electric field gradients and quadrupole couplings", "method": {"name": "r²SCAN", "program": "dft", "known_error": "In our tests on 74 crystals, 83 quadrupole couplings of various elements lay typically 10% from the measured ones, and within 25% four times in five, though small ones can be far off."}, "notes": ["The gradients are for atoms at rest. Vzz is the tensor's principal value of largest size. A coupling is the size of eQVzz/h, for the isotope's tabulated quadrupole moment Q (Stone, IAEA, INDC(NDS)-0833, 2021). A site's number counts its element's sites in the structure's order. The gradients are calculated with harder PAW data than usual, which can change the gradients at elements other than Pa by about a tenth.", "Spin–orbit coupling is left out, which can move the gradients at and beside Pa and W. In our tests it moved some heavy elements' by next to nothing, and Bi's in Bi₂Se₃ by over half.", "The remaining notes are on the crystal's structure and ground state.", "Few compounds of Pa have been made, so a missing competing phase is likelier than usual.", "Where empty 5f levels set the gap, that in r²SCAN can be far narrower than a hybrid functional's, and we haven't tested it against measurement.", "With spin–orbit coupling a gap in r²SCAN is usually too narrow, so it needn't be nearer the real one than the gap without."], "values": {"sites": {"Rb": {"Vzz_1e21_V_per_m2": 0.35, "asymmetry": 0.66, "isotope": "87Rb", "quadrupole_coupling_size_MHz": 1.14, "highest_NQR_line_MHz": 0.607}, "Pa": {"Vzz_1e21_V_per_m2": 15.2, "asymmetry": 0.17, "Vzz_axis": "at 81° to its shortest bond (to O)"}, "W": {"Vzz_1e21_V_per_m2": 10.3, "asymmetry": 0.08}, "O1": {"Vzz_1e21_V_per_m2": 3.44, "asymmetry": 0.18, "isotope": "17O", "quadrupole_coupling_size_MHz": 2.13, "highest_NQR_line_MHz": 0.636}, "O2": {"Vzz_1e21_V_per_m2": -0.36, "asymmetry": 0.41, "isotope": "17O", "quadrupole_coupling_size_MHz": 0.22, "highest_NQR_line_MHz": 0.064}, "O3": {"Vzz_1e21_V_per_m2": -1.47, "asymmetry": 0.45, "isotope": "17O", "quadrupole_coupling_size_MHz": 0.908, "highest_NQR_line_MHz": 0.263}}}, "structure": {"cell": {"a": 7.458, "b": 7.901, "c": 10.772}, "sites": [["Rb", "4e", 0, 0.25, 0.5952], ["Pa", "4a", 0, 0, 0], ["W", "4c", 0.25, 0.25, 0.25], ["O", "4e", 0, 0.25, 0.2905], ["O", "4e", 0, 0.25, 0.9228], ["O", "16j", 0.2115, 0.079, 0.128]], "relaxed_in": "r²SCAN", "starting_structure": "a calculated one from the Alexandria database"}, "ground_state": {"method": "r²SCAN", "program": "dft", "energy_above_hull_meV_per_atom": 60, "magnetic_order": "none"}, "run_times": {"this_property": ["r²SCAN single point with electric field gradients (18 atoms, 5×5×5 k-mesh, 800 eV cutoff): 1.9 min on 4 vCPUs (Intel Xeon)."]}}